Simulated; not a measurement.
{"formula": "Ra3In2O6", "space_group": "I4/mmm", "property": "refractive index and optical absorption", "method": {"name": "r²SCAN by independent particles, moved to HSE06's gap, without excitons, local fields, phonons or spin–orbit coupling", "program": "dft", "known_error": "In our tests on 54 crystals with direct gaps over 1.2 eV, it missed the refractive index measured below the gap by 3% on average, while Abbe numbers were about a quarter too high, and absorption near the edge was often only half the measured."}, "notes": ["The onsets share the error of HSE06's gap. In our tests on 31 oxides and halides of Zn, Cd, Ga, In, Ge, Sn or Sb, HSE06's gap was nearly always narrower than the measured one, by 0.55 eV on average.", "Coordinates of k are in the reciprocal axes of the conventional cell.", "The remaining notes are on the crystal's structure and ground state.", "Nearly all the compounds of Ra from which the hull is built are copies of like elements' compounds, so a missing competing phase is likelier than usual.", "The gap of an oxide of Zn, Cd, In or tetravalent Sn in r²SCAN is often half the real one."], "caution": "Some of these results are doubtful; see the notes after them.", "structure": {"cell": {"a": 4.248, "c": 22.428}, "sites": [["Ra", "2a", 0, 0, 0], ["Ra", "4e", 0, 0, 0.1832], ["In", "4e", 0, 0, 0.3971], ["O", "4e", 0, 0, 0.3042], ["O", "8g", 0, 0.5, 0.0853]], "relaxed_in": "r²SCAN", "starting_structure": "a guess, made by putting other elements into another crystal's structure, with its cell estimated from like compounds, by learned potentials and a fit to DFT's volumes"}, "values": {"refractive_index_at_long_wavelengths": 2.03, "electronic_permittivity": 4.13, "refractive_index_at_589_nm": 2.15, "refractive_index_at_589_nm_by_polarisation": {"across c": 2.17, "along c": 2.1}, "birefringence_at_long_wavelengths": 0.051, "birefringence_at_589_nm": 0.077, "abbe_number": null, "onset_of_direct_absorption_at_1_per_μm_eV": 2.49, "onset_above_band_gap_eV": 0.65, "onset_of_direct_absorption_at_10_per_μm_eV": 4.05, "direct_absorption_at_589_nm_per_μm": 0, "efficiency_of_an_ideal_solar_cell_0.5_μm_thick_by_direct_absorption_percent": 8.7}, "ground_state": {"method": "r²SCAN", "program": "dft", "energy_above_hull_meV_per_atom": 0, "magnetic_order": "none"}, "notes_on_the_results": {"notes": ["Every transition is moved up by 0.86 eV, which makes the least direct gap 2.48 eV, as in HSE06. The band gap in HSE06 is 1.85 eV, and without phonons nothing is absorbed between the two.", "The transition across r²SCAN's least direct gap, at a point near k = (0, 0, 0.1), is allowed: its Kane energy 2|p|²/m is 1.35 eV, as a mean over polarisations (2.0 across c and 0.00 along c). That is summed over the 2 transitions within about 0.03 eV of the lowest. Another strong transition lies only 0.04 eV higher, and isn't counted.", "The polarisations' onsets lie close together: their spread, from where one reaches 1 per μm to where all do, is 0.02 eV.", "Up to 9 eV, the mean ε₂, smoothed by 0.1 eV, has peaks of 1.3 at 2.8 eV and 3.9 at 7.5 eV.", "The mean index rises by 0.2555 from 656 to 486 nm, for an Abbe number of 4.5, which doesn't count, since the crystal absorbs at or near those wavelengths.", "Sunlight (AM1.5G) offers 18.4 mA/cm² above the band gap of 1.85 eV, of which a film 500 nm thick on a mirror, with no reflection at its front, absorbs 6.3 by direct transitions. With only the radiative loss of a perfect absorber with that gap, a film's efficiency would be 8.7%. With so indirect a gap a real film also absorbs with a phonon's help, as silicon does, and could be far more efficient.", "Spin–orbit coupling, which is left out, narrows the least direct gap by 0.15 eV, and may move the onsets by as much."]}, "run_times": {"this_property": ["HSE06 single point with band energies (11 atoms, 147 k-points, bands at 6 k-points): 45 s on 32 vCPUs (Intel Xeon).", "r²SCAN single point with independent-particle optics, 2 runs (11 atoms, 100 k-points): 28 s (1 k-point for the optics, 33 empty bands) and 5.5 min (56 empty bands, k·p interpolation between the k-points) on 4 vCPUs (Intel Xeon).", "Together these used 48 vCPU-minutes."]}}